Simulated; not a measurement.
{"material": "amorphous SiO₂/largely crystalline HfO₂ with an oxide layer of 75% Gd and 25% Li", "family": "dipole layers between amorphous silica and largely crystalline hafnia", "design": {"dopant": "Gd", "codopant": "Li", "share": 25}, "added_cations_1e14_per_cm2": {"Gd": 5.44, "Li": 1.81}, "method": "Learned potentials made this structure. NEP89 quenched the two films, and PET-MAD relaxed them, and then, with every mass set to 25 u, melted the middle of the stack at 5000 K, held it at 3200 K for 4.5 ps, cooled it to 1400 K in 9 ps and then to 100 K, and relaxed it. r²SCAN in VASP at 420 eV (PAW, Γ point, dipole correction) then relaxed it for up to 12 steps, towards 0.12 eV/Å. Atoms tagged 0 stayed where the potentials put them, and those tagged 2 moved as one body. A threshold shift is the vacuum step of a blank, which is the same stack with a layer of HfO₂, less this stack's. The learned potential is poor for open 4f shells, so it melted Y in place of Gd, and only the DFT relaxation tells the two apart. There Gd is trivalent, with its 4f electrons held in the core, so their levels are left out of the gap. Our DFT code has no PAW file of Eu, Gd or Yb with 4f in the core, so VASP calculated these cells. The undoped ones are our DFT code's.", "check_against_measurements": "This method missed its check: for six elements, differences between mean shifts were 0.32 V off, where 0.25 was allowed and predicting no change gives 0.44. That supports a large change's direction, and not its size. The other quantities are unchecked. Measured with Gd alone, in other stacks: about −0.35 V from a cap of unknown dose, though +0.11 V without the gate's silicon overlayer (Caraveo-Frescas et al., Applied Physics Letters, 2012). No measured shift was compared for Li.", "limits": "There is no silicon channel, gate metal or fixed charge, and the layer was put at the interface by hand. The potentials have no explicit long-range electrostatics. PET-MAD's energies favour large dipoles more than r²SCAN's do, so it probably exaggerates differences between layers. The slab's free faces can set its gap. The melt's height is fixed by an assumed volume for each oxide, which the added thickness mostly repeats.", "note": "This is one small glass. Its step scatters from glass to glass by 0.6 to 1.2 V, depending on the layer, so only the mean of many is a prediction. A state's shares are of its weight inside VASP's PAW spheres, and another division would give other shares.", "zero_of_the_shifts": "The blank only adds HfO₂ to HfO₂, which should shift nothing, yet its vacuum step lies 0.26 ± 0.05 V from that of the stack with no layer, for an unknown cause. So the zero of these shifts is unsure by about that much, and those from the blank were mostly more negative than the measured ones.", "threshold_shift_of_all_cells_V": {"mean": -0.629, "standard_error": 0.085, "cells": 126, "mean_from_the_stack_with_no_layer": -0.366}, "r2SCAN": {"vacuum_step_hafnia_less_silica_eV": 0.26, "slab_gap_eV": 3.512, "highest_filled_state_shares": {"O": 0.92, "Si": 0.0, "Hf": 0.07, "Gd": 0.01, "Li": 0.0}, "lowest_empty_state_shares": {"O": 0.45, "Si": 0.48, "Hf": 0.02, "Gd": 0.05, "Li": 0.0}, "threshold_shift_V": -1.226, "largest_force_left_eV_per_angstrom": 0.072, "dopants": {"Gd": {"effective_coordination_number": 5.54, "oxygen_bond_angstrom": 2.304, "share_of_its_oxygens_on_Si": 0.46, "share_of_its_oxygens_on_Hf": 0.71}, "Li": {"effective_coordination_number": 4.09, "oxygen_bond_angstrom": 1.978, "share_of_its_oxygens_on_Si": 0.0, "share_of_its_oxygens_on_Hf": 1.0}}, "Si_O_Si_bridges": 41, "oxygens_on_one_Si": 15, "O_O_bonds": 0}, "HSE06_on_that_structure": {"slab_gap_eV": 4.463}, "structure_from_the_learned_potentials": {"cell_angstrom": [10.5, 10.5, 29.0], "elements": "O Si Si Si O O O Si O O O O O O O Si O O Si Si O O Si O O Si O O Si O Si O Si O Si O O O Si O O O O O Si Si O O O Si O O O O Si O O Si O O O O O Si O Si O Si Si Si O O O O Hf O O O Hf Hf O Hf O Hf Hf O O Hf O O O O Hf O O O O Hf Hf O O O Hf O O Hf O O O O Hf O Hf Hf O O Hf Hf Hf O O O O O O O O O Hf O O Hf Hf Hf Hf O O O O Hf O O O O O O O Gd O Li O O Gd Gd O O Li Gd Gd O O Gd", "tags": "000101011001010100111011011100010111100000010000100101010111101011000101121212111112222212121112122222221121222112121211212212111121221211222111111111111111111111", "positions_angstrom": [[7.743, 0.365, 5.753], [9.655, 6.299, 8.372], [7.18, 1.645, 6.629], [8.722, 5.823, 11.397], [1.966, 5.513, 5.956], [3.074, 3.876, 9.99], [10.245, 7.582, 7.587], [2.388, 9.653, 10.505], [2.196, 0.808, 10.934], [6.762, 8.245, 5.559], [7.498, 1.3, 8.207], [10.063, 0.6, 10.775], [8.402, 5.485, 7.722], [4.095, 7.062, 12.441], [0.429, 5.288, 8.294], [7.456, 9.595, 11.786], [3.124, 0.401, 6.98], [3.268, 7.054, 7.718], [10.294, 9.758, 11.713], [0.856, 4.278, 11.708], [8.46, 6.622, 12.911], [9.973, 4.476, 6.002], [3.442, 5.267, 10.905], [0.105, 10.279, 13.172], [5.882, 6.712, 7.546], [0.812, 5.962, 16.068], [9.875, 4.812, 11.901], [7.129, 10.259, 10.339], [1.796, 0.036, 7.85], [5.55, 1.588, 6.429], [4.544, 6.226, 8.304], [1.094, 8.932, 11.158], [3.195, 3.532, 8.396], [9.246, 6.52, 9.975], [6.825, 1.034, 16.876], [8.298, 0.39, 16.559], [1.4, 4.439, 16.193], [1.057, 1.199, 8.744], [6.973, 10.341, 8.755], [4.412, 6.795, 5.42], [4.245, 4.676, 7.922], [9.366, 8.758, 5.568], [4.045, 2.17, 8.505], [4.313, 4.508, 12.049], [7.913, 9.271, 6.148], [8.308, 4.665, 6.324], [7.144, 5.593, 5.521], [2.264, 9.379, 8.895], [1.868, 5.518, 11.315], [2.872, 6.86, 6.14], [5.365, 10.351, 8.397], [4.339, 6.255, 9.932], [7.734, 9.245, 7.797], [3.834, 9.328, 11.096], [6.051, 6.814, 5.935], [0.696, 3.056, 10.595], [7.751, 3.126, 6.298], [9.03, 6.948, 14.442], [9.197, 2.125, 14.279], [9.027, 8.527, 14.722], [4.398, 9.356, 13.723], [1.903, 3.441, 7.384], [7.305, 5.11, 11.267], [0.908, 4.65, 6.861], [1.458, 3.504, 12.984], [4.593, 8.564, 12.321], [0.64, 10.018, 6.879], [0.274, 8.526, 6.388], [4.538, 0.976, 7.547], [0.793, 1.502, 10.279], [1.712, 7.989, 5.75], [8.922, 8.899, 11.58], [9.404, 1.0, 19.161], [2.279, 5.758, 21.759], [8.324, 7.397, 17.632], [10.252, 2.263, 21.552], [2.931, 1.783, 14.294], [2.28, 9.259, 21.762], [2.347, 3.821, 18.198], [0.001, 5.61, 19.444], [9.08, 4.156, 19.276], [1.626, 7.949, 18.162], [3.779, 8.288, 18.21], [3.746, 9.257, 23.159], [6.41, 0.514, 22.057], [7.526, 2.266, 21.76], [4.998, 5.764, 21.575], [6.41, 7.512, 22.058], [1.447, 1.946, 17.509], [5.041, 0.511, 23.532], [3.939, 2.473, 17.555], [7.856, 4.014, 23.576], [8.227, 2.469, 19.658], [6.961, 2.301, 17.926], [1.146, 3.924, 19.817], [7.523, 9.264, 21.762], [6.408, 4.308, 14.339], [3.746, 2.257, 23.159], [9.003, 2.262, 23.14], [10.295, 7.513, 23.507], [7.854, 0.515, 23.575], [10.251, 5.762, 21.552], [3.745, 5.758, 23.157], [4.998, 9.263, 21.576], [3.914, 3.998, 19.461], [5.096, 2.332, 19.335], [2.598, 7.507, 23.576], [6.514, 0.683, 19.97], [2.598, 4.008, 23.575], [5.041, 7.509, 23.533], [1.166, 0.508, 22.04], [5.689, 6.956, 14.811], [9.198, 0.05, 14.576], [1.166, 4.007, 22.038], [3.431, 10.071, 15.99], [2.597, 0.507, 23.58], [4.505, 0.666, 14.609], [9.003, 5.761, 23.14], [10.354, 0.253, 17.65], [2.182, 5.881, 18.49], [10.296, 4.009, 23.508], [0.892, 7.51, 19.935], [10.293, 0.512, 23.508], [5.041, 4.011, 23.534], [6.849, 5.896, 17.886], [4.999, 2.264, 21.576], [3.986, 0.544, 19.457], [6.506, 3.747, 19.99], [5.544, 9.426, 19.229], [1.6, 9.989, 18.439], [2.28, 2.256, 21.762], [6.209, 5.475, 16.003], [1.165, 7.509, 22.038], [9.002, 9.262, 23.14], [3.113, 0.614, 17.669], [7.525, 5.763, 21.761], [6.276, 1.491, 15.364], [8.848, 6.88, 19.448], [7.856, 7.512, 23.574], [6.41, 4.013, 22.058], [10.251, 9.262, 21.552], [10.044, 8.761, 17.774], [7.046, 8.787, 18.018], [8.127, 6.36, 15.684], [5.184, 1.59, 12.89], [4.422, 5.793, 16.813], [7.637, 0.155, 13.001], [5.959, 5.918, 12.807], [6.243, 8.504, 12.034], [9.612, 8.59, 19.938], [5.531, 0.2, 17.414], [0.298, 0.49, 15.696], [4.634, 6.096, 19.069], [7.184, 2.46, 13.513], [1.864, 7.237, 16.142], [10.47, 6.177, 14.679], [7.606, 5.42, 19.608], [0.911, 2.512, 14.975], [3.975, 7.85, 15.813], [5.931, 7.59, 19.998], [10.361, 6.23, 17.39], [3.387, 2.491, 12.217]]}, "structure_after_r2SCAN": {"cell_angstrom": [10.5, 10.5, 29.0], "elements": "O Si Si Si O O O Si O O O O O O O Si O O Si Si O O Si O O Si O O Si O Si O Si O Si O O O Si O O O O O Si Si O O O Si O O O O Si O O Si O O O O O Si O Si O Si Si Si O O O O Hf O O O Hf Hf O Hf O Hf Hf O O Hf O O O O Hf O O O O Hf Hf O O O Hf O O Hf O O O O Hf O Hf Hf O O Hf Hf Hf O O O O O O O O O Hf O O Hf Hf Hf Hf O O O O Hf O O O O O O O Gd O Li O O Gd Gd O O Li Gd Gd O O Gd", "tags": "000101011001010100111011011100010111100000010000100101010111101011000101121212111112222212121112122222221121222112121211212212111121221211222111111111111111111111", "positions_angstrom": [[7.743, 0.365, 5.753], [9.655, 6.299, 8.372], [7.18, 1.645, 6.629], [8.793, 5.672, 11.346], [1.966, 5.513, 5.956], [3.081, 3.935, 9.976], [10.245, 7.582, 7.587], [2.354, 9.542, 10.5], [2.17, 0.671, 10.944], [6.762, 8.245, 5.559], [7.498, 1.3, 8.207], [10.048, 0.485, 10.718], [8.402, 5.485, 7.722], [4.059, 6.801, 12.262], [0.429, 5.288, 8.294], [7.427, 9.407, 11.722], [3.124, 0.401, 6.98], [3.268, 7.054, 7.718], [10.259, 9.609, 11.624], [0.958, 4.202, 11.728], [8.488, 6.468, 12.832], [9.973, 4.476, 6.002], [3.532, 5.348, 11.009], [0.096, 10.105, 13.081], [5.882, 6.712, 7.546], [0.838, 5.702, 15.97], [9.968, 4.716, 11.861], [7.095, 10.199, 10.335], [1.796, 0.036, 7.85], [5.55, 1.588, 6.429], [4.544, 6.226, 8.304], [1.056, 8.777, 11.073], [3.195, 3.532, 8.396], [9.272, 6.464, 9.965], [6.833, 0.76, 16.739], [8.313, 0.142, 16.418], [1.438, 4.189, 16.102], [1.057, 1.199, 8.744], [6.973, 10.341, 8.755], [4.412, 6.795, 5.42], [4.245, 4.676, 7.922], [9.366, 8.758, 5.568], [4.045, 2.17, 8.505], [4.429, 4.371, 11.986], [7.913, 9.271, 6.148], [8.308, 4.665, 6.324], [7.144, 5.593, 5.521], [2.264, 9.379, 8.895], [1.93, 5.484, 11.399], [2.872, 6.86, 6.14], [5.365, 10.351, 8.397], [4.42, 6.254, 9.916], [7.734, 9.245, 7.797], [3.797, 9.139, 11.038], [6.051, 6.814, 5.935], [0.758, 2.956, 10.634], [7.751, 3.126, 6.298], [9.082, 6.736, 14.367], [9.23, 1.876, 14.166], [9.125, 8.307, 14.637], [4.409, 9.073, 13.619], [1.903, 3.441, 7.384], [7.421, 4.881, 11.178], [0.908, 4.65, 6.861], [1.558, 3.4, 12.983], [4.578, 8.328, 12.201], [0.64, 10.018, 6.879], [0.274, 8.526, 6.388], [4.538, 0.976, 7.547], [0.79, 1.414, 10.294], [1.712, 7.989, 5.75], [8.893, 8.748, 11.444], [9.447, 0.776, 18.989], [2.342, 5.5, 21.618], [8.382, 7.155, 17.544], [10.316, 2.005, 21.411], [2.994, 1.567, 14.172], [2.343, 9.001, 21.62], [2.386, 3.557, 18.086], [0.034, 5.34, 19.324], [9.117, 3.883, 19.153], [1.662, 7.696, 18.054], [3.813, 8.038, 18.081], [3.809, 8.999, 23.018], [6.473, 0.256, 21.916], [7.588, 2.008, 21.618], [5.061, 5.506, 21.434], [6.473, 7.254, 21.916], [1.494, 1.687, 17.376], [5.104, 0.253, 23.39], [3.993, 2.204, 17.441], [7.919, 3.756, 23.435], [8.256, 2.201, 19.529], [6.961, 2.006, 17.81], [1.188, 3.666, 19.688], [7.586, 9.006, 21.621], [6.472, 4.106, 14.251], [3.809, 1.999, 23.018], [9.066, 2.005, 22.999], [10.358, 7.255, 23.365], [7.918, 0.257, 23.434], [10.314, 5.504, 21.411], [3.808, 5.5, 23.016], [5.06, 9.005, 21.435], [3.931, 3.722, 19.354], [5.13, 2.094, 19.234], [2.661, 7.249, 23.434], [6.581, 0.429, 19.839], [2.661, 3.75, 23.434], [5.104, 7.251, 23.391], [1.229, 0.25, 21.899], [5.729, 6.742, 14.718], [9.212, -0.179, 14.515], [1.229, 3.75, 21.896], [3.42, 9.875, 15.837], [2.66, 0.249, 23.439], [4.532, 0.423, 14.477], [9.066, 5.504, 22.998], [10.426, -0.018, 17.542], [2.201, 5.608, 18.346], [10.359, 3.751, 23.367], [0.951, 7.24, 19.808], [10.356, 0.254, 23.366], [5.104, 3.753, 23.392], [6.873, 5.697, 17.768], [5.062, 2.006, 21.435], [4.08, 0.288, 19.313], [6.548, 3.492, 19.851], [5.632, 9.178, 19.117], [1.663, 9.736, 18.318], [2.344, 1.998, 21.62], [6.237, 5.254, 15.913], [1.228, 7.251, 21.896], [9.065, 9.004, 22.998], [3.176, 0.359, 17.552], [7.588, 5.505, 21.619], [6.277, 1.264, 15.243], [8.902, 6.614, 19.334], [7.919, 7.254, 23.433], [6.473, 3.755, 21.917], [10.314, 9.004, 21.411], [10.111, 8.498, 17.671], [7.196, 8.601, 17.985], [8.148, 6.158, 15.577], [5.224, 1.32, 12.764], [4.448, 5.513, 16.675], [7.613, -0.124, 12.996], [6.082, 5.721, 12.729], [6.219, 8.28, 11.882], [9.658, 8.333, 19.808], [5.558, -0.143, 17.225], [0.324, 0.211, 15.599], [4.658, 5.841, 18.971], [7.23, 2.256, 13.381], [1.882, 6.98, 16.044], [10.494, 5.918, 14.576], [7.645, 5.158, 19.486], [0.966, 2.262, 14.912], [3.996, 7.642, 15.724], [5.988, 7.347, 19.868], [10.367, 5.96, 17.277], [3.465, 2.379, 12.116]]}, "run_times": ["melt and quench of 2 cells with the learned potential PET-MAD, 64 runs (162 atoms): 2,185 to 7,418 s each on 4 vCPUs (AMD EPYC, Intel Xeon).", "r²SCAN relaxation in VASP, 126 runs (162 atoms): 1,263 to 5,955 s each on 16 vCPUs (AMD EPYC, Intel Xeon).", "HSE06 single point in VASP, 4 runs (162 atoms): 1,555 to 2,656 s each on 16 vCPUs (AMD EPYC)."]}